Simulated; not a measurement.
{"formula": "NaLuSe2", "space_group": "R-3m", "property": "refractive index and optical absorption", "method": {"name": "r²SCAN+rVV10 by independent particles, moved to HSE06's gap, without excitons, local fields, phonons or spin–orbit coupling", "program": "dft", "known_error": "In our tests on 54 crystals with direct gaps over 1.2 eV, it missed the refractive index measured below the gap by 3% on average, while Abbe numbers were about a quarter too high, and absorption near the edge was often only half the measured."}, "notes": ["The onsets share the error of HSE06's gap. In our tests on 150 semiconductors to which it gave 1 to 4 eV, HSE06 missed the measured gap by 0.3 eV on average, and was up to about 1 eV too narrow in ionic ones.", "Coordinates of k are in the reciprocal axes of the conventional cell.", "The remaining notes are on the crystal's structure and ground state.", "The gap in r²SCAN+rVV10 is typically 20 to 30% too narrow, by our tests."], "caution": "Some of these results are doubtful; see the notes after them.", "structure": {"cell": {"a": 4.028, "c": 20.588}, "sites": [["Na", "3a", 0, 0, 0], ["Lu", "3b", 0, 0, 0.5], ["Se", "6c", 0, 0, 0.2429]], "relaxed_in": "r²SCAN+rVV10", "starting_structure": "a calculated one, made by putting other elements into a structure from the Materials Project or the Crystallography Open Database and relaxing it with the learned potential PET-OMat"}, "values": {"refractive_index_at_long_wavelengths": 2.36, "electronic_permittivity": 5.58, "refractive_index_at_589_nm": 2.5, "refractive_index_at_589_nm_by_polarisation": {"across c": 2.55, "along c": 2.38}, "birefringence_at_long_wavelengths": 0.127, "birefringence_at_589_nm": 0.169, "abbe_number": 13, "onset_of_direct_absorption_at_1_per_μm_eV": 3.92, "onset_above_band_gap_eV": 1.21, "onset_of_direct_absorption_at_10_per_μm_eV": 3.97, "direct_absorption_at_589_nm_per_μm": 0, "efficiency_of_an_ideal_solar_cell_0.5_μm_thick_by_direct_absorption_percent": 0.0}, "ground_state": {"method": "r²SCAN+rVV10", "program": "dft", "energy_above_hull_meV_per_atom": 0, "magnetic_order": "none"}, "notes_on_the_results": {"notes": ["Every transition is moved up by 0.57 eV, which makes the least direct gap 3.92 eV, as in HSE06. The band gap in HSE06 is 2.71 eV, and without phonons nothing is absorbed between the two.", "The transition across r²SCAN+rVV10's least direct gap, at the zone-boundary point k = (0, 0.5, 1), is allowed: its Kane energy 2|p|²/m is 3.21 eV, as a mean over polarisations (4.8 across c and 0.00 along c). Another strong transition lies only 0.12 eV higher, and isn't counted.", "The polarisations' onsets lie close together: their spread, from where one reaches 1 per μm to where all do, is 0.05 eV.", "Up to 11 eV, the mean ε₂, smoothed by 0.1 eV, has peaks of 13 at 4.3 eV and 11 at 6.9 eV.", "Sunlight (AM1.5G) offers 3.9 mA/cm² above the band gap of 2.71 eV, of which a film 500 nm thick on a mirror, with no reflection at its front, absorbs 0.0 by direct transitions. With only the radiative loss of a perfect absorber with that gap, a film's efficiency would be 0.0%. With so indirect a gap a real film also absorbs with a phonon's help, as silicon does, and could be far more efficient.", "Spin–orbit coupling, which is left out, narrows the least direct gap by 0.13 eV, and may move the onsets by as much."]}, "run_times": {"this_property": ["HSE06 single point with band energies (4 atoms, 108 k-points, bands at 3 k-points): 9 s on 16 vCPUs (AMD EPYC).", "r²SCAN+rVV10 single point with independent-particle optics (4 atoms, 196 k-points, 57 bands, k·p interpolation between the k-points): 16 s on 4 vCPUs (AMD EPYC).", "r²SCAN+rVV10 single point with independent-particle optics (4 atoms, 196 k-points, 1 k-point for the optics, 14 empty bands): 7 s on 4 vCPUs (AMD EPYC).", "Together these used 3.9 vCPU-minutes."]}}